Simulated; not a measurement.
{"formula": "C8H26Br6O4S4Te", "space_group": "P-1", "property": "refractive index and optical absorption", "method": {"name": "r²SCAN+rVV10 by independent particles, moved to HSE06's gap, without excitons, local fields, phonons or spin–orbit coupling", "program": "dft", "known_error": "In our tests on three crystals of molecules or rare-gas atoms the refractive index was 6 to 9% too high, partly because their relaxed cells are denser than the measured ones."}, "notes": ["If p, d or f levels of Te form a band edge, spin–orbit coupling mixes them, which can shrink the spread between polarisations.", "The onsets rest on HSE06's gap, which is too narrow in such crystals, and leave out excitons, which lower a real edge and so take back much of that error, or reverse it. In our two tests, that gap lay 0.3 and 0.4 eV above the measured edge of absorption.", "The remaining notes are on the crystal's structure and ground state.", "In a crystal of molecules, the gap in r²SCAN+rVV10 was typically 35 to 45% narrower than by G₀W₀ in our tests.", "With spin–orbit coupling a gap in r²SCAN+rVV10 is usually too narrow, so it needn't be nearer the real one than the gap without."], "caution": "Some of these results are doubtful; see the notes after them.", "structure": {"cell": {"a": 7.98, "b": 9.159, "c": 10.441, "alpha": 66, "beta": 70.81, "gamma": 66.08}, "sites": [["C", "2i", 0.0233, 0.7016, 0.5413], ["C", "2i", 0.246, 0.4827, 0.9185], ["C", "2i", 0.2781, 0.0188, 0.4731], ["C", "2i", 0.4843, 0.2764, 0.762], ["H", "2i", 0.0471, 0.7697, 0.4271], ["H", "2i", 0.0743, 0.5661, 0.5601], ["H", "2i", 0.088, 0.7323, 0.6002], ["H", "2i", 0.1426, 0.4886, 0.8679], ["H", "2i", 0.1925, 0.9752, 0.4431], ["H", "2i", 0.2121, 0.5981, 0.9417], ["H", "2i", 0.2482, -0.0061, 0.5885], ["H", "2i", 0.2615, 0.3743, 1.0156], ["H", "2i", 0.3633, 0.3056, 0.7186], ["H", "2i", 0.4254, 0.9611, 0.4334], ["H", "2i", 0.3853, 0.7501, 0.3144], ["H", "2i", 0.4903, 0.1701, 0.8606], ["H", "2i", 0.4585, 0.3525, 0.39], ["O", "2i", 0.3044, 0.2997, 0.4651], ["O", "2i", 0.4228, 0.6027, 0.66], ["Te", "1a", 0, 0, 0], ["S", "2i", 0.2225, 0.2418, 0.3871], ["S", "2i", 0.4671, 0.4536, 0.8022], ["Br", "2i", 0.0252, 0.6937, 0.1992], ["Br", "2i", 0.1068, 0.0939, 0.1685], ["Br", "2i", 0.3663, 0.8751, 0.8776]], "relaxed_in": "r²SCAN+rVV10", "starting_structure": "a measured one from the Crystallography Open Database"}, "values": {"refractive_index_at_long_wavelengths": 1.93, "electronic_permittivity": 3.73, "refractive_index_at_589_nm": 2.04, "refractive_index_at_589_nm_by_polarisation": {"at 37° from c": 2.01, "at 33° from b": 2.05, "at 18° from a": 2.06}, "birefringence_at_long_wavelengths": 0.035, "birefringence_at_589_nm": 0.04, "abbe_number": 9.7, "onset_of_direct_absorption_at_1_per_μm_eV": 3.42, "onset_above_band_gap_eV": 0.06, "onset_of_direct_absorption_at_10_per_μm_eV": 3.44, "direct_absorption_at_589_nm_per_μm": 0, "efficiency_of_an_ideal_solar_cell_0.5_μm_thick_by_direct_absorption_percent": 1.6}, "ground_state": {"method": "r²SCAN+rVV10", "program": "dft", "energy_above_hull_meV_per_atom": 95, "magnetic_order": "none"}, "notes_on_the_results": {"notes": ["Every transition is moved up by 0.50 eV, which makes the least direct gap 3.42 eV, as in HSE06. The band gap in HSE06 is 3.37 eV, and without phonons nothing is absorbed between the two.", "The transition across r²SCAN+rVV10's least direct gap, at Γ, is allowed: its Kane energy 2|p|²/m is 1.05 eV, as a mean over polarisations.", "Some polarisation reaches 1 per μm at 3.42 eV, and at 3.55 eV all of them do, a spread of 0.13 eV. The first polarisation lies at 47° from c and the last at 39° from b, 81° apart.", "Up to 10 eV, the mean ε₂, smoothed by 0.1 eV, has peaks of 6.4 at 3.6 eV and 8.2 at 5.2 eV.", "Spin–orbit coupling, which is left out, narrows the least direct gap by 0.33 eV, and may move the onsets by as much. A solar cell's efficiency could be far from this one."]}, "run_times": {"this_property": ["HSE06 single point with band energies (49 atoms, 18 k-points, bands at 9 k-points): 99 s on 32 vCPUs (Intel Xeon).", "r²SCAN+rVV10 single point with independent-particle optics (49 atoms, 36 k-points, 220 bands, k·p interpolation between the k-points): 79 s on 16 vCPUs (Intel Xeon).", "r²SCAN+rVV10 single point with independent-particle optics (49 atoms, 36 k-points, 1 k-point for the optics, 74 empty bands): 50 s on 16 vCPUs (Intel Xeon).", "Together these used 87 vCPU-minutes."]}}